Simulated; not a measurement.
{"formula": "SrHfO3", "space_group": "Pnma", "property": "point defect", "of": {"defect": "Nb on Hf's site"}, "method": {"name": "HSE06 supercell at one k-point, with the atoms relaxed from where r²SCAN left them after a search in PBEsol, and corrected for its size, with r²SCAN's changes of energy in a larger supercell of 200 atoms", "program": "VASP 6.6.1, with our DFT code for the band gap and the permittivities, and pydefect 0.10.1 for the correction", "known_error": "Twenty donors' levels were 0.13 eV from measured ones on average, but the eight deeper than 0.1 eV were 0.3 off and the worst 1.2; those tests had no larger supercell and no relaxation in the hybrid."}, "notes": ["Charges from +1 to −3 were calculated, in a supercell of 80 atoms whose images lie 11.5 Å apart. There, at one mean-value k-point, away from Γ, VASP relaxed 28 defect structures with PBEsol, and then, with r²SCAN, the best at each charge that the defect held. A relaxation stops, often at its first step in the second functional, once it is predicted to gain under 4 meV more in the first or 8 meV in the second, and that gain is counted. One that runs out of steps may have up to 50 meV left. The size correction (after Kumagai and Oba) uses a static permittivity of 27 to 31 by axis.", "Where Nb has a partly filled d or f shell, its levels are less sure, since its starting structures and spins come from semilocal functionals, and a hybrid too can misplace such a shell.", "Each charge's spin was chosen at a k-point that splits degenerate levels, and in PBEsol unless another came close there, so a higher one may be the true one. Only the nearest neighbours are listed, so longer bonds may be left out.", "The remaining notes are on the crystal's structure and ground state.", "The gap in r²SCAN is typically 20 to 30% too narrow, by our tests.", "With spin–orbit coupling a gap in r²SCAN is usually too narrow, so it needn't be nearer the real one than the gap without."], "caution": "Some of these results are doubtful; see the notes after them.", "values": {"host_band_gap_eV": 5.86, "stable_charges": [1, 0, -1, -2], "transition_levels": [{"charges": "+1/0", "above_valence_band_eV": 4.18, "below_conduction_band_eV": 1.68}, {"charges": "0/-1", "above_valence_band_eV": 4.74, "below_conduction_band_eV": 1.11}, {"charges": "-1/-2", "above_valence_band_eV": 5.39, "below_conduction_band_eV": 0.46}], "capture_of_a_carrier": {"charge_before": 0, "captures": "hole", "zero_phonon_line_eV": 4.18, "relaxation_energy_eV": 1.03, "mean_phonon_energy_meV": 84, "huang_rhys_factor": 12.3, "classical_barrier_to_nonradiative_capture_eV": 2.39, "emission_peak_if_radiative_eV": 3.15, "emission_width_at_300_K_eV": 0.72}}, "structure": {"cell": {"a": 5.798, "b": 8.164, "c": 5.768}, "sites": [["Sr", "4c", 0.0264, 0.25, 0.4943], ["Hf", "4a", 0, 0, 0], ["O", "4c", 0.4849, 0.25, 0.5694], ["O", "8d", 0.2176, 0.5365, 0.7175]], "relaxed_in": "r²SCAN", "starting_structure": "a calculated one from the Materials Project"}, "ground_state": {"method": "r²SCAN", "program": "our DFT code", "energy_above_hull_meV_per_atom": 0, "magnetic_order": "none"}, "notes_on_the_results": {"notes": ["VASP then relaxed the perfect cell and six of the defect's structures in HSE06, on the same lattice. The perfect cell's atoms hardly moved. The valence-band top is the perfect cell's highest level, moved by r²SCAN's step from its k-point to the true top, and the gap of 5.9 eV is HSE06's by our DFT code. These values leave out spin–orbit coupling, which narrows the ground state's gap by 0.11 eV.", "With r²SCAN, VASP also relaxed the states that are stable or nearly so in a larger supercell, of 200 atoms whose images lie 15.3 Å apart, and corrected them likewise. That changed their energies by 0.00 eV at +1, 0.00 eV at 0, −0.01 eV at −1 and −0.02 eV at −2. HSE06 wasn't run in that cell, and its energies at those charges are given the same changes.", "As the Fermi level rises through the gap, the defect's charge goes from +1 to 0, then −1, then −2. (+1/0) lies 4.18 eV above the valence-band top and 1.68 eV below the conduction-band bottom. (0/−1) lies 4.74 eV above the valence-band top and 1.11 eV below the conduction-band bottom. (−1/−2) lies 5.39 eV above the valence-band top and 0.46 eV below the conduction-band bottom.", "Counting from the valence-band top, the study from r²SCAN's energies, in the same gap, has (+1/0) at 4.33 eV; (0/−1) at 4.77 eV; (−1/−2) at 5.31 eV.", "At a charge of +1, it has 6 O at 2.01 Å, where Hf had 6 O at 2.08 Å. At a charge of 0, with one unpaired electron and 86% of the atoms' spin on one Nb, it has 6 O at 2.03 to 2.09 Å, where Hf had 6 O at 2.08 Å. At a charge of −1, with two unpaired electrons and 89% of the atoms' spin on one Nb, it has 6 O at 2.12 to 2.15 Å, where Hf had 6 O at 2.08 Å. At a charge of −2, with three unpaired electrons and 86% of the atoms' spin on one Nb, it has 6 O at 2.19 Å, where Hf had 6 O at 2.08 Å.", "The defect's own relaxation in HSE06 gained 0.03 eV at +1, 0.02 eV at 0, 0.01 eV at −1, 0.03 eV at −2 and 0.06 eV at −3.", "At a charge of 0 the defect can capture a hole from the valence-band top, which frees 4.18 eV. The atoms then move, by 1.6 amu^½ Å in mass-weighted distance, and give 1.03 eV to phonons, so the emission peaks at 3.15 eV. Of that relaxation, 0.41 eV is the correction for the cell's size, mostly for the ions' polarisation beyond it. The motion and its forces are only those within the cell. By the forces that set off that motion, the phonons' mean energy is 84 meV, and so the Huang–Rhys factor is 12. That makes the band 0.69 eV wide at half its height in the cold, and 0.72 eV at 300 K. The two states' parabolas cross 2.4 eV up, which is the classical barrier to capture without light. Any error in HSE06's gap passes into these energies. Stiff modes rule the phonons' mean energy, so the Huang–Rhys factor is a lower bound. This isn't the light of a transition within Nb's own d or f shells, which wasn't calculated. In our one test, HSE06 put the emission of C in GaN 0.6 eV too low.", "HSE06 often makes so wide a gap too narrow, by a few tenths of an eV or, in the widest, by over 2 eV, so levels may lie further from one edge or both than is given, and one just inside the true gap may be missed."]}, "run_times": {"this_property": ["Our DFT code, r²SCAN single point (20 atoms, 36 k-points): 7 s on 4 vCPUs (AMD EPYC 9R45).", "Our DFT code, HSE06 single point with band energies (20 atoms, 24 k-points, bands at 5 k-points): 2.0 min on 16 vCPUs (AMD EPYC).", "Our DFT code, r²SCAN single point with band energies (20 atoms, 64 k-points, bands at 4 k-points): 17 s on 4 vCPUs (AMD EPYC).", "Our DFT code, r²SCAN DFPT Γ-point phonons, permittivity and Born charges with their ground state (20 atoms, 36 k-points, further k-points of its own for the field's response): 66 s on 16 vCPUs (AMD EPYC).", "pydefect, finite-size charge corrections, 41 runs: 1 to 3 s each on 4 vCPUs, summing to 92 s.", "Its runs, timed or not, include those on the perfect crystal, and the semilocal search for the defect's structures."]}}